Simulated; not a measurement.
{"formula": "Cu2VSe4", "space_group": "P-42m", "property": "relaxed structure and formation energy", "method": {"name": "r²SCAN+rVV10", "program": "dft", "known_error": "On layered crystals in our tests, it missed measured formation enthalpies by 0.08 eV per atom and volumes by 1.9% on average. Its competing phases and elements may have used any of our builds. Put on one zero, their energies agreed within 0.13 meV per atom in nine of ten, but about one magnetic run in fifty ended in another state."}, "notes": ["A learned potential took the relaxation's first steps, and DFT finished it. No distortion of lower symmetry was looked for, except any that an order of spins or orbitals brings, so the crystal may be unstable against one.", "The hull is built from a list of measured and predicted phases of these elements, in the same method. Most of those were relaxed by a learned potential and then loosely by DFT, which in a few left the potential's cell as it was.", "In our tests the cohesive energies of 22 transition metals missed by 0.4 eV per atom on average, and a compound carries its elements' errors in proportion.", "The states at the Fermi level are averaged over about 0.1 eV.", "The formation energy is relative to fcc Cu, bcc V and trigonal Se.", "Our list of phases has no other structure of this formula, so none was compared."], "caution": "Some of these results are doubtful; see the notes after them.", "structure": {"cell": {"a": 5.505, "c": 5.314}, "sites": [["Cu", "2e", 0.5, 0, 0], ["V", "1a", 0, 0, 0], ["Se", "4n", 0.2374, 0.2374, 0.2568]], "relaxed_in": "r²SCAN+rVV10", "before_relaxation": {"source": "a calculated one from the Alexandria database", "space_group": "P-42m", "cell": {"a": 5.573, "c": 5.68}, "sites": [["Cu", "2e", 0.5, 0, 0], ["V", "1a", 0, 0, 0], ["Se", "4n", 0.2346, 0.2346, 0.2454]]}}, "values": {"formation_energy_eV_per_atom": -0.46, "energy_above_hull_meV_per_atom": 81, "cohesive_energy_eV_per_atom": 3.89, "band_gap_eV": 0.0, "states_at_fermi_level_per_eV_per_atom": 0.77, "unenhanced_sommerfeld_coefficient_mJ_per_K2_per_mol_of_atoms": 1.81, "density_g_per_cm3": 5.09, "volume_Å3_per_atom": 23.01, "magnetic_order": "none", "list_of_orders": [{"order": "parallel spins", "energy_meV_per_magnetic_atom": -1.3}, {"order": "no moments", "energy_meV_per_magnetic_atom": 0}], "dimensions_of_bonding": 2, "is_polar": false, "nearest_neighbours_Å": {"V–Se": 2.3, "Cu–Se": 2.38}, "neighbours": {"Cu": "4 Se at 2.38 Å and 2 V at 2.75 Å [CuSe₄ tetrahedron, angles 105 to 113°]", "V": "4 Se at 2.30 Å and 4 Cu at 2.75 Å [VSe₄ tetrahedron]", "Se": "1 V at 2.30 Å and 2 Cu at 2.38 Å"}, "shortest_distances_of_other_pairs_Å": {"Cu–Cu": 3.89}, "lowest_mixture_of_other_formulas": [{"formula": "Cu3VSe4", "space_group": "P-43m", "share_of_atoms": 0.762, "formation_energy_eV_per_atom": -0.548, "structure_is_from": "the Materials Project"}, {"formula": "V2Se9", "space_group": "C2/c", "share_of_atoms": 0.217, "formation_energy_eV_per_atom": -0.471, "structure_is_from": "the Materials Project"}, {"formula": "V5Se8", "space_group": "C2/m", "share_of_atoms": 0.021, "formation_energy_eV_per_atom": -0.987, "structure_is_from": "the Materials Project"}], "energy_above_that_mixture_meV_per_atom": 81}, "notes_on_the_results": {"notes": ["Through its 4 Se, Cu shares edges with 2 V, and corners with 4 Cu (Cu–Se–Cu 110°). Through its 4 Se, V shares edges with 4 Cu.", "The strongest bonds, judged by their lengths, form layers, and the shortest contact between those is Se–Se at 3.68 Å.", "This is the lowest state found from eight collinear starts. The list's distances and energies, per Cu, are from rougher runs with fewer k-points, on the structure relaxed from parallel spins. With the two compared states relaxed and with the full k-points, the lowest of them loses its moments."]}, "run_times": {"relaxation_and_ground_state": ["The learned potential PET-OMat, first guess at the structure, which DFT may not use (7 atoms): 11 s on 4 vCPUs (AMD EPYC).", "r²SCAN+rVV10 single point, 10 runs: from 11 s (7 atoms, 256 k-points, light settings) to 65 s (14 atoms, 100 k-points, spin-polarised, light settings) on 4 vCPUs (AMD EPYC), summing to 4.2 min.", "r²SCAN+rVV10 single point, 2 runs (14 atoms, spin-polarised, light settings): 16 s (5×5×5 k-mesh) and 18 s (128 k-points) on 16 vCPUs (AMD EPYC).", "r²SCAN+rVV10 relaxation, 5 runs (7 atoms): from 16 s (588 k-points, 5 steps) to 34 s (588 k-points, spin-polarised, 5 steps) on 16 vCPUs (AMD EPYC), summing to 2.1 min.", "r²SCAN+rVV10 single point with band energies (7 atoms, 250 k-points, bands at 153 k-points): 10 s on 16 vCPUs (AMD EPYC).", "Together these used 63 vCPU-minutes."]}}